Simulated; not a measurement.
{"defect": "a vacancy of O", "place": "3.2 Å into the amorphous ZrO₂ from interface 1, amorphous ZrO₂ under amorphous Al₂O₃", "stack": "amorphous ZrO₂ on amorphous Al₂O₃", "series": ["the O vacancy in a stack of amorphous ZrO₂ on amorphous Al₂O₃, by its depth at interface 1, amorphous ZrO₂ under amorphous Al₂O₃"], "model": "The clean cell has 250 atoms and is 11.0 × 11.0 Å in the plane. It repeats 12 Å of amorphous ZrO₂ and 11 Å of amorphous Al₂O₃, with no vacuum. The periodic stack has 12 Å of amorphous ZrO₂ and 11 Å of amorphous Al₂O₃, with two abrupt interfaces and no hydrogen. Both glasses were melted and quenched together, with walls to keep their cations from mixing, on the learned potential NEP89, and then annealed on the learned potential PET-MAD, while a restraint kept the layers from polarising along the normal. This one was chosen from 8 that r²SCAN relaxed, by their energies, gaps, built-in fields and odd coordinations. It was made with Hf, of which Zr then replaced all. r²SCAN aged it by keeping whichever of 294 local disturbances lowered it, and relaxed its atoms and its period at a fixed area. The glass rearranged a little on that replacement, with atoms moving by up to 1.3 Å. It is one model of many possible local structures.", "method": "Plane-wave PAW DFT in our DFT code, with waves that fade out about a cutoff of 510 eV and end at 561, the one k-point (¼, ¼, ¼) and 0.01 eV of Gaussian smearing. The meta-GGA r²SCAN and the screened hybrid HSE06 each relaxed all the atoms, at a fixed lattice. The learned potential PET-MAD, which knows no charge, relaxed 36 starts near this site and proposed 8 forms. Rough neutral single points, and then the relaxed states' orbitals, suggested which charges could be stable with the Fermi level between about -0.2 and 5.3 eV on HSE06's scale below. No charge past ±4 was tried, nor past ±2 in a cell that differs from the clean one only by an O atom or an added H. r²SCAN relaxed the likeliest forms, and some that were built by rule, with the charge +2, +1 or 0. In each charge that it held, it also relaxed any new form among the lowest two that another learned potential found from those forms and 32 or more distortions. That search had two rounds, whose starts and forms are counted together, repeats included. The second had more and other distortions, and handed up to twice as many forms to r²SCAN. HSE06 relaxed the lowest of them and further starts, with the charge +2, +1 or 0. Each charge's lowest state was then solved again, in every functional, with a free spin and a search for lower electronic states. A charge counts only if it stays at the defect. Its periodic images are removed by this study's own solution of Komsa and Pasquarello's model, with a Gaussian charge and a fitted dipole between layers of calculated permittivity, lined up at the far atoms. As a check, HSE06 relaxed each state again in a cell of twice the area, without that search. A layer's band edges are calculated apart, in the same functional on a k-mesh, and lined up by the potential at its inner atoms. They are the bulk material's, and lack a thin layer's confinement, though a monolayer's are those of the lone sheet. A crystal's have r²SCAN's shift from spin–orbit coupling, which nothing else has, and a glass's lie in the tails of its bands. No energy has vibrations or temperature.", "known_errors": "Against 10 measured levels of dangling bonds at Si and SiC under SiO₂, HSE06 was 0.58 eV off on average (28% of the gap). That failed our check, as it did no better between like cases than predicting no change. On Si its +1/0 levels were on average 0.31 eV too low (28%), and its 0/−1 levels 0.13 eV too high (12%). On SiC those of a C adatom over a second-layer C, which may not be the measured centre, were 2.01 eV too high (62%). Against 46 measured levels of main-group defects in bulk crystals, placed in the middle of such stacks' channels, HSE06 gave a value for 43, and was 0.13 eV off on average (7% of the gap). That missed our marks, but beat predicting no change between like cases. Against 24 measured levels of transition metals placed likewise, HSE06 was 0.18 eV off on average (13% of the gap). That passed our check. Against 9 measured levels in insulators, which are less surely assigned, HSE06 gave a value for 7, and was 0.54 eV off on average (8% of the insulator's calculated gap), mostly too low. That missed our marks, but beat predicting no change between like cases. Against 36 measured valence offsets at insulators, HSE06 was 0.73 eV off on average (36% of their size), mostly too low. That missed our marks, but beat predicting no change between like cases. HSE06's isotropic hyperfine couplings were a median of 22% from 9 measured ones. That missed our marks, but beat predicting no change between like cases. A 4×4 k-mesh moved r²SCAN's formation energies of seven defects by up to 0.03 eV (about 1%) in a stack on Si that is 12 Å wide, and a Si vacancy's by 0.18 eV (about 5%) in one of 11 Å. The search for forms had one round unless the method says two, and it can miss a lower one, above all in a glass. After one round, a harder search put some charge over 0.1 eV lower in r²SCAN in 18 of 70 random defects, by 0.55 eV on average (19% of those formation energies) and up to 1.3. After two, a third round did so in 8 of 50 others, by 0.47 eV on average (23% of those formation energies) and up to 1.0. A state with fewer than two unpaired electrons had our DFT code's light search for lower electronic states, and its standard one lowered none of 180 such states. In 139 defects, VASP's r²SCAN levels on the same structures differed by 0.02 eV on average (0.8% of the first layer's HSE06 gap).", "notes": ["No vacancy was annealed. An ionic glass can close up around an ionised one, so charge +2 may reach lower forms, which would raise its levels. In two bulk cells of amorphous IGZO, anneals gained 0.5 to 0.9 eV, though much of that may have been the glass's own ageing.", "A level within about 1 eV of an edge of amorphous ZrO₂ may be that of a carrier which the glass traps by itself, beside the defect."], "conventions": "Edges, levels and orbitals count from each functional's own valence edge of amorphous ZrO₂, where that layer comes nearest to the defect. A formation energy has the Fermi level there, and exchanges atoms with O₂ molecules. Atoms keep their numbers in the clean stack. The near atoms' places count from the defect's centre, with z across the layers. Each is at its periodic image nearest that, so a bond may cross the cell's edge. An IAO charge is an atom's charge in our DFT code's intrinsic atomic orbitals. A distortion includes any shift of whole layers against each other, which so small a cell can exaggerate.", "the_site_in_the_clean_stack_in_HSE06": {"atoms": [{"atom": "O53", "bonds_angstrom": ["Zr 2.084", "Zr 2.091", "Zr 2.306"], "bond_angles_degrees": [104.2, 110.3, 145.4], "iao_charge": -0.8}], "distances_between_its_neighbours_angstrom": [3.43, 3.47, 4.2]}, "band_edges_eV": {"HSE06": {"amorphous ZrO₂": {"valence": 0.0, "conduction": 5.06}, "amorphous Al₂O₃": {"valence": -0.03, "conduction": 5.4}}, "HISS": {"amorphous ZrO₂": {"valence": 0.0, "conduction": 5.85}, "amorphous Al₂O₃": {"valence": -0.11, "conduction": 6.4}}, "TASK": {"amorphous ZrO₂": {"valence": 0.0, "conduction": 4.67}, "amorphous Al₂O₃": {"valence": 0.03, "conduction": 6.15}}, "r²SCAN": {"amorphous ZrO₂": {"valence": 0.0, "conduction": 3.99}, "amorphous Al₂O₃": {"valence": 0.05, "conduction": 4.43}}}, "lowest held charges as the Fermi level rises through the gap of amorphous ZrO₂": {"HSE06": ["+2", "0"], "HISS": ["+2", "0"], "TASK": ["+2", "0"], "r²SCAN": ["+2", "0"]}, "charge_transition_levels": [{"charges": "+2/+1", "eV": {"HSE06": 4.45, "HISS": 5.08, "TASK": 4.09, "r²SCAN": 3.66}, "against amorphous ZrO₂": {"in the gap": ["HSE06", "HISS", "TASK", "r²SCAN"]}, "in_HSE06": {"both_charges_can_be_the_lowest": false, "mass_weighted_distortion_angstrom_root_u": 4.3, "note": "The two charges differ in their bonds, so the distortion and any relaxation energy include that rebonding, which may have a barrier.", "from the edges of amorphous ZrO₂, eV": {"over_valence": 4.45, "under_conduction": 0.62}, "from the edges of amorphous Al₂O₃, eV": {"over_valence": 4.48, "under_conduction": 0.96}, "at the fixed atoms of charge +1": {"vertical_level_eV": 3.15, "relaxation_energy_eV": 1.3}, "eV in a cell of twice the area": 4.49}}, {"charges": "+2/0", "eV": {"HSE06": 4.4, "HISS": 5.04, "TASK": 4.05, "r²SCAN": 3.66}, "against amorphous ZrO₂": {"in the gap": ["HSE06", "HISS", "TASK", "r²SCAN"]}, "in_HSE06": {"both_charges_can_be_the_lowest": true, "mass_weighted_distortion_angstrom_root_u": 16.4, "note": "The two charges differ in their bonds, so the distortion and any relaxation energy include that rebonding, which may have a barrier.", "from the edges of amorphous ZrO₂, eV": {"over_valence": 4.4, "under_conduction": 0.67}, "from the edges of amorphous Al₂O₃, eV": {"over_valence": 4.43, "under_conduction": 1.01}, "eV in a cell of twice the area": 4.43}}, {"charges": "+1/0", "eV": {"HSE06": 4.34, "HISS": 5.0, "TASK": 4.01, "r²SCAN": 3.66}, "against amorphous ZrO₂": {"in the gap": ["HSE06", "HISS", "TASK", "r²SCAN"]}, "in_HSE06": {"both_charges_can_be_the_lowest": false, "mass_weighted_distortion_angstrom_root_u": 16.2, "note": "The two charges differ in their bonds, so the distortion and any relaxation energy include that rebonding, which may have a barrier.", "from the edges of amorphous ZrO₂, eV": {"over_valence": 4.34, "under_conduction": 0.72}, "from the edges of amorphous Al₂O₃, eV": {"over_valence": 4.38, "under_conduction": 1.06}, "at the fixed atoms of charge 0": {"vertical_level_eV": 3.03, "relaxation_energy_eV": 1.32}, "eV in a cell of twice the area": 4.38}}], "U = E(q+1) + E(q−1) − 2E(q), in eV, by q": {"+1": {"HSE06": -0.11, "HISS": -0.07, "TASK": -0.08, "r²SCAN": 0.0}}, "charge_states": [{"charge": "+2", "formation_energy_eV": {"HSE06": -3.08, "HISS": -3.91, "r²SCAN": -1.35}, "in_HSE06": {"net_spin_moment_mu_B": 0, "atoms": [{"atom": "Zr12", "bonds_angstrom": {"O64": 2.049, "O210": 2.071, "O93": 2.125, "O48": 2.217, "O54": 2.243, "O117": 2.283, "O104": 2.4}, "iao_charge": 1.67, "iao_charge_in_the_clean_stack": 1.6}, {"atom": "Zr27", "bonds_angstrom": {"O215": 2.055, "O103": 2.079, "O117": 2.103, "O93": 2.134, "O110": 2.18, "O44": 2.291, "O192": 2.367}, "iao_charge": 1.63, "iao_charge_in_the_clean_stack": 1.65}, {"atom": "Zr4", "bonds_angstrom": {"O77": 2.055, "O41": 2.087, "O246": 2.089, "O250": 2.101, "O114": 2.111, "O54": 2.152}, "iao_charge": 1.57, "iao_charge_in_the_clean_stack": 1.61}, {"atom": "Zr6", "bonds_angstrom": {"O90": 1.995, "O57": 2.097, "O194": 2.106, "O77": 2.113, "O213": 2.154, "O43": 2.31}, "iao_charge": 1.61, "iao_charge_in_the_clean_stack": 1.59}, {"atom": "O234", "bonds_angstrom": {"Zr21": 2.045, "Zr14": 2.125, "Zr19": 2.48}, "bond_angles_degrees": [95.4, 105.5, 127.5], "iao_charge": -0.83, "iao_charge_in_the_clean_stack": -0.82}, {"atom": "Zr7", "bonds_angstrom": {"O249": 2.056, "O84": 2.058, "O102": 2.063, "O193": 2.167, "O207": 2.173, "O109": 2.256, "O114": 2.638}, "iao_charge": 1.59, "iao_charge_in_the_clean_stack": 1.57}, {"atom": "O52", "bonds_angstrom": {"Zr9": 2.001, "Zr5": 2.067, "Zr16": 2.269}, "bond_angles_degrees": [105.1, 111.5, 143.0], "iao_charge": -0.77, "iao_charge_in_the_clean_stack": -0.8}, {"atom": "Zr17", "bonds_angstrom": {"O201": 2.008, "O210": 2.085, "O197": 2.091, "O85": 2.123, "O50": 2.158, "O81": 2.414}, "iao_charge": 1.68, "iao_charge_in_the_clean_stack": 1.7}], "distances_across_the_defect_angstrom": {"Zr12–Zr27": 3.46, "Zr12–Zr4": 3.72, "Zr27–Zr4": 4.65}, "new_bonds_angstrom": {"Zr12–O117": 2.28, "Zr19–O234": 2.48, "Zr22–O83": 2.02, "Zr22–O94": 2.34}, "broken_bonds_angstrom": {"Zr6–O234": 2.92, "Zr7–O52": 3.17, "Zr17–O93": 3.41, "Zr22–O117": 3.26, "Zr39–O83": 3.05}, "largest_move_of_a_host_atom_angstrom": {"within 5 Å": 1.13, "beyond": 0.33}, "included_correction_for_periodic_images_eV": 0.16, "near_atoms_angstrom": {"Zr12": [0.35, -1.72, 0.92], "O41": [1.66, 1.06, 0.24], "O93": [-1.61, -1.14, 0.32], "O117": [-0.42, 0.05, 2.14], "Zr27": [-1.97, 0.86, 0.97], "O54": [1.73, -1.51, -0.84], "O246": [0.06, -0.52, -2.41], "Zr4": [1.79, 0.44, -1.75], "O215": [-2.31, 1.34, -1.0], "O103": [-0.8, 2.58, 1.03], "O64": [1.99, -0.96, 1.88], "O77": [0.89, 2.28, -1.78], "Zr8": [1.03, 3.05, 0.17], "O104": [-0.24, -3.29, -0.8], "Zr33": [-1.75, 0.44, -2.97], "Zr22": [2.73, 0.91, 1.98], "O59": [-2.77, -1.16, -2.22], "O210": [-0.47, -2.84, 2.45], "O250": [3.75, -0.24, -1.4], "O110": [-2.76, 0.3, 2.92], "O48": [1.73, -3.39, 1.39], "O192": [-4.11, -0.1, 0.69], "O44": [-3.16, 2.62, 1.82], "O114": [2.4, 0.54, -3.76], "Zr9": [3.78, -2.3, -1.26], "O213": [2.42, 4.11, -0.84], "Zr17": [-2.48, -3.23, 2.87], "O234": [3.97, 2.28, -2.02], "O85": [-3.85, -3.13, 1.25], "Zr6": [1.7, 3.9, -2.86], "O81": [-1.84, -1.6, 4.53], "O50": [-1.73, -4.68, 1.45], "O57": [0.36, 3.03, -4.22], "O249": [2.13, -2.34, -4.27], "Zr19": [5.45, 0.72, -0.79], "O90": [0.14, 5.03, -2.35], "O197": [-4.05, -2.04, 3.58], "Zr16": [-4.59, -1.25, -3.37], "Zr21": [4.38, 1.5, -3.87], "O52": [4.64, -2.63, -3.03], "O43": [2.99, 2.97, -4.54], "Zr14": [4.46, 4.22, -1.3], "Zr7": [3.31, -1.2, -5.52], "Zr5": [3.44, -4.03, -3.96], "O84": [4.91, -0.38, -4.53], "O194": [3.47, 5.04, -2.98], "O201": [-2.85, -4.68, 4.2], "O102": [2.94, 0.67, -6.29], "O193": [2.26, -2.21, -7.13], "O207": [4.43, -3.06, -5.71], "O109": [4.51, -1.07, -7.42]}}, "change of HSE06's formation energy in a cell of twice the area, eV": -0.08, "higher_forms_without_the_electronic_search": {"r²SCAN": [{"eV_higher": 0.22, "net_spin_moment_mu_B": 0, "new_bonds_angstrom": {"Zr4–O234": 2.45, "Zr19–O215": 2.36, "Zr31–O99": 2.39, "Zr36–O52": 2.38, "O115–Al168": 2.1}, "broken_bonds_angstrom": {"Zr7–O52": 3.51, "Zr16–O99": 2.95, "Zr17–O93": 3.42, "Zr20–O194": 2.91, "Zr36–O184": 3.22}}]}}, {"charge": "+1", "formation_energy_eV": {"HSE06": 1.37, "HISS": 1.16, "r²SCAN": 2.31}, "in_HSE06": {"net_spin_moment_mu_B": 1, "atoms": [{"atom": "Zr12", "bonds_angstrom": {"O64": 2.074, "O210": 2.145, "O93": 2.168, "O117": 2.219, "O54": 2.273, "O48": 2.285, "O104": 2.457}, "iao_charge": 1.51, "iao_charge_in_the_clean_stack": 1.6}, {"atom": "Zr27", "bonds_angstrom": {"O215": 2.069, "O117": 2.113, "O103": 2.128, "O93": 2.179, "O110": 2.189, "O192": 2.417, "O44": 2.442}, "iao_charge": 1.48, "iao_charge_in_the_clean_stack": 1.65}, {"atom": "Zr4", "bonds_angstrom": {"O77": 2.06, "O41": 2.067, "O54": 2.115, "O250": 2.117, "O246": 2.118, "O114": 2.143}, "iao_charge": 1.52, "iao_charge_in_the_clean_stack": 1.61}, {"atom": "Zr6", "bonds_angstrom": {"O90": 1.986, "O57": 2.099, "O194": 2.114, "O213": 2.124, "O77": 2.124, "O43": 2.324}, "iao_charge": 1.59, "iao_charge_in_the_clean_stack": 1.59}, {"atom": "O234", "bonds_angstrom": {"Zr21": 2.031, "Zr14": 2.106, "Zr19": 2.47}, "bond_angles_degrees": [95.7, 105.9, 128.6], "iao_charge": -0.82, "iao_charge_in_the_clean_stack": -0.82}, {"atom": "Zr7", "bonds_angstrom": {"O249": 2.045, "O84": 2.054, "O102": 2.063, "O193": 2.171, "O207": 2.175, "O109": 2.268, "O114": 2.657}, "iao_charge": 1.58, "iao_charge_in_the_clean_stack": 1.57}, {"atom": "O52", "bonds_angstrom": {"Zr9": 2.012, "Zr5": 2.057, "Zr16": 2.263}, "bond_angles_degrees": [105.0, 110.8, 143.9], "iao_charge": -0.78, "iao_charge_in_the_clean_stack": -0.8}, {"atom": "Zr22", "bonds_angstrom": {"O64": 2.005, "O41": 2.021, "O83": 2.029, "O244": 2.049, "O82": 2.139, "O94": 2.308}, "iao_charge": 1.64, "iao_charge_in_the_clean_stack": 1.67}], "distances_across_the_defect_angstrom": {"Zr12–Zr27": 3.28, "Zr12–Zr4": 3.64, "Zr27–Zr4": 4.51}, "new_bonds_angstrom": {"Zr12–O117": 2.22, "Zr19–O234": 2.47, "Zr22–O83": 2.03, "Zr22–O94": 2.31}, "broken_bonds_angstrom": {"Zr6–O234": 2.94, "Zr7–O52": 3.14, "Zr22–O117": 3.28, "Zr39–O83": 2.87}, "largest_move_of_a_host_atom_angstrom": {"within 5 Å": 1.17, "beyond": 0.34}, "hirshfeld_spins": {"Zr12": 0.31, "Zr27": 0.29, "Zr4": 0.08}, "hyperfine_couplings_MHz": [{"atom": "Zr27", "isotope": "Zr-91", "isotropic": -61.1, "principal_values": [-79.2, -54.3, -49.9]}, {"atom": "Zr12", "isotope": "Zr-91", "isotropic": -48.1, "principal_values": [-73.9, -41.3, -29.0]}, {"atom": "O41", "isotope": "O-17", "isotropic": -16.2, "principal_values": [-24.0, -12.3, -12.2]}, {"atom": "O246", "isotope": "O-17", "isotropic": -12.9, "principal_values": [-22.0, -8.4, -8.4]}], "localised_orbitals": [{"eV": 3.53, "spin": "up", "filling": 1.0, "share_on_the_near_atoms": 0.88, "largest_shares": {"Zr12": 0.26, "Zr27": 0.24, "O93": 0.07, "O117": 0.06}}], "included_correction_for_periodic_images_eV": 0.03, "near_atoms_angstrom": {"Zr12": [0.31, -1.66, 0.92], "O41": [1.88, 1.15, 0.22], "O117": [-0.38, 0.03, 2.19], "Zr27": [-1.9, 0.76, 0.93], "O93": [-1.83, -1.4, 0.68], "O54": [1.72, -1.52, -0.86], "Zr4": [1.74, 0.41, -1.71], "O246": [0.04, -0.58, -2.51], "O103": [-0.76, 2.55, 1.03], "O215": [-2.33, 1.31, -1.02], "O64": [2.02, -0.92, 1.85], "O77": [0.85, 2.27, -1.77], "Zr8": [1.05, 3.03, 0.18], "O104": [-0.27, -3.27, -0.83], "Zr33": [-1.76, 0.41, -2.95], "Zr22": [2.77, 0.93, 2.01], "O59": [-2.78, -1.17, -2.16], "O210": [-0.43, -2.88, 2.52], "O250": [3.73, -0.23, -1.43], "O110": [-2.73, 0.35, 2.91], "O82": [1.91, 2.88, 2.07], "O48": [1.75, -3.37, 1.38], "O192": [-4.14, -0.11, 0.67], "O114": [2.38, 0.53, -3.75], "O44": [-3.14, 2.67, 1.8], "Zr9": [3.74, -2.29, -1.26], "O213": [2.41, 4.11, -0.87], "O83": [4.53, 1.36, 1.09], "O244": [2.62, 1.15, 4.05], "O234": [3.98, 2.27, -2.03], "Zr6": [1.68, 3.9, -2.85], "O57": [0.35, 3.01, -4.22], "O94": [4.25, -0.56, 2.98], "O249": [2.13, -2.36, -4.31], "Zr19": [5.43, 0.71, -0.78], "O90": [0.13, 5.04, -2.37], "Zr16": [-4.61, -1.26, -3.35], "Zr21": [4.35, 1.47, -3.86], "O52": [4.62, -2.64, -3.04], "O43": [2.97, 2.94, -4.54], "Zr14": [4.46, 4.2, -1.31], "Zr7": [3.31, -1.22, -5.52], "Zr5": [3.43, -4.04, -3.96], "O84": [4.91, -0.4, -4.53], "O194": [3.47, 5.01, -3.02], "O102": [2.94, 0.66, -6.28], "O193": [2.27, -2.22, -7.14], "O207": [4.43, -3.07, -5.73], "O109": [4.52, -1.07, -7.43]}}, "change of HSE06's formation energy in a cell of twice the area, eV": -0.04, "higher_forms_without_the_electronic_search": {"HSE06": [{"eV_higher": 0.13, "net_spin_moment_mu_B": 1, "broken_bonds_angstrom": {"Zr17–O93": 3.01}}], "r²SCAN": [{"eV_higher": 0.16, "net_spin_moment_mu_B": 1, "broken_bonds_angstrom": {"Zr7–O52": 3.01, "Zr17–O93": 2.94}}]}}, {"charge": "0", "formation_energy_eV": {"HSE06": 5.72, "HISS": 6.17, "r²SCAN": 5.96}, "in_HSE06": {"net_spin_moment_mu_B": 0, "atoms": [{"atom": "Zr12", "bonds_angstrom": {"O93": 2.107, "O64": 2.113, "O104": 2.156, "O54": 2.177, "O48": 2.21, "O210": 2.228}, "iao_charge": 1.34, "iao_charge_in_the_clean_stack": 1.6}, {"atom": "Zr27", "bonds_angstrom": {"O215": 2.066, "O103": 2.129, "O93": 2.16, "O117": 2.175, "O110": 2.221, "O192": 2.444, "O44": 2.461}, "iao_charge": 1.44, "iao_charge_in_the_clean_stack": 1.65}, {"atom": "Zr4", "bonds_angstrom": {"O41": 2.048, "O77": 2.05, "O250": 2.12, "O54": 2.123, "O246": 2.228, "O114": 2.469}, "iao_charge": 1.41, "iao_charge_in_the_clean_stack": 1.61}, {"atom": "Zr17", "bonds_angstrom": {"O201": 2.045, "O197": 2.096, "O210": 2.106, "O50": 2.129, "O85": 2.145, "O81": 2.418}, "iao_charge": 1.69, "iao_charge_in_the_clean_stack": 1.7}, {"atom": "O93", "bonds_angstrom": {"Zr23": 2.058, "Zr12": 2.107, "Zr27": 2.16}, "bond_angles_degrees": [110.4, 112.3, 128.6], "iao_charge": -0.78, "iao_charge_in_the_clean_stack": -0.81}], "distances_across_the_defect_angstrom": {"Zr12–Zr4": 3.45, "Zr12–Zr27": 3.5, "Zr27–Zr4": 4.33}, "broken_bonds_angstrom": {"Zr17–O93": 2.9}, "largest_move_of_a_host_atom_angstrom": {"within 5 Å": 0.39, "beyond": 0.08}, "localised_orbitals": [{"eV": 3.33, "spin": "both", "filling": 1.0, "share_on_the_near_atoms": 0.9, "largest_shares": {"Zr12": 0.22, "Zr27": 0.16, "Zr4": 0.14, "Zr22": 0.06}}], "included_correction_for_periodic_images_eV": 0.0, "near_atoms_angstrom": {"Zr12": [0.4, -1.94, 0.64], "Zr27": [-1.79, 0.78, 0.95], "O93": [-1.63, -1.35, 0.66], "Zr4": [1.83, 0.44, -1.41], "O246": [0.14, -0.58, -2.45], "O54": [1.87, -1.63, -0.93], "O117": [-0.36, 0.61, 2.58], "O41": [2.23, 1.45, 0.32], "Zr22": [1.54, 0.89, 2.13], "O103": [-0.71, 2.62, 0.84], "O64": [1.86, -1.06, 1.88], "O215": [-2.4, 1.29, -0.96], "O77": [0.93, 2.26, -1.7], "Zr33": [-1.65, 0.39, -2.91], "O104": [-0.16, -3.3, -0.94], "Zr8": [1.14, 3.25, 0.13], "O59": [-2.71, -1.15, -2.15], "O210": [-0.39, -2.83, 2.53], "Zr23": [-3.19, -2.11, -0.44], "O110": [-2.74, 0.4, 2.92], "O192": [-3.96, -0.3, 0.66], "O250": [3.84, -0.2, -1.23], "O48": [1.8, -3.49, 1.34], "O44": [-3.1, 2.69, 1.78], "O114": [2.51, 0.42, -3.79], "Zr17": [-2.46, -3.13, 2.79], "O50": [-1.69, -4.63, 1.49], "O81": [-1.9, -1.57, 4.55], "O85": [-3.86, -3.27, 1.17], "O197": [-4.05, -1.93, 3.43], "O201": [-2.87, -4.58, 4.18]}}, "change of HSE06's formation energy in a cell of twice the area, eV": 0.0, "higher_forms_without_the_electronic_search": {"HSE06": [{"eV_higher": 0.19, "net_spin_moment_mu_B": 0, "new_bonds_angstrom": {"Zr12–O117": 2.17, "Zr19–O234": 2.47, "Zr22–O83": 2.04, "Zr22–O94": 2.3}, "broken_bonds_angstrom": {"Zr6–O234": 2.95, "Zr22–O117": 3.28}}], "r²SCAN": [{"eV_higher": 0.11, "net_spin_moment_mu_B": 0, "new_bonds_angstrom": {"Zr12–O117": 2.21, "Zr19–O234": 2.5, "Zr22–O83": 2.05, "Zr22–O94": 2.3}, "broken_bonds_angstrom": {"Zr6–O234": 2.93, "Zr7–O52": 3.07, "Zr22–O117": 3.24}}, {"eV_higher": 0.35, "net_spin_moment_mu_B": 0, "broken_bonds_angstrom": {"Zr7–O52": 3.12, "Zr17–O93": 3.08, "Zr36–O184": 2.87}}]}}], "to_add_to_HSE06's_formation_energies_eV": {"with O from amorphous ZrO₂ that is in equilibrium with the element Zr": -5.16}, "agreement_of_the_functionals": {"formation_energies_of_one_sign": "3 of 3"}, "run_times": ["r²SCAN relaxation in our DFT code, 17 runs (249 to 250 atoms): 46 to 607 s each on 16 vCPUs (AMD EPYC, Intel Xeon).", "search of the defect's forms with the learned potential PET-MAD, 2 runs (249 atoms): 268 to 381 s each on 16 vCPUs (Intel Xeon).", "r²SCAN single point with a search for lower states in our DFT code, 4 runs (249 to 250 atoms): 138 to 556 s each on 16 vCPUs (AMD EPYC, Intel Xeon).", "r²SCAN rough single points on the proposed forms in our DFT code, 2 runs (249 atoms): 127 to 668 s each on 16 vCPUs (Intel Xeon).", "relaxations with a learned potential, and not DFT, 6 runs (249 atoms): 4 to 19 s each on one shared H100.", "HSE06 relaxation in our DFT code (250 atoms): 357 s on 16 vCPUs (AMD EPYC).", "HSE06 single point with a search for lower states in our DFT code, 6 runs (249 to 250 atoms): 577 to 1,930 s each on 32 vCPUs (AMD EPYC, Intel Xeon).", "HSE06 relaxation in our DFT code, 9 runs (249 to 500 atoms): 18 to 112 s each on one H100.", "HISS single point with a search for lower states in our DFT code (249 atoms): 69 s on one H100.", "HISS single point with a search for lower states in our DFT code, 3 runs (249 to 250 atoms): 638 to 1,094 s each on 32 vCPUs (AMD EPYC, Intel Xeon).", "TASK single point with a search for lower states in our DFT code, 4 runs (249 to 250 atoms): 159 to 1,163 s each on 16 vCPUs (AMD EPYC, Intel Xeon)."]}